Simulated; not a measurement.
{"series": "On fluorides and fluorinated surfaces, B(CH₃)₃ hands one CH₃ to a metal atom, and leaves with one of the surface's halogen atoms", "what_changes": "the surface", "about": "These values are gathered from the members' own records, and the series may have further members that aren't given here. A pair of members is compared in the methods that have both. The methods disagree on it if two put it in opposite orders, each by more than any stated margin, and it's otherwise too close to tell if one is within that margin. Signs are counted likewise. A percentage is null where the mean size is within the margin. Agreement between methods doesn't show that they're right.", "quantities": [{"quantity": "the barrier from the lowest earlier minimum on the surface to the saddle, in eV", "methods_and_checks": [{"for": ["GaF₃(01-12) at its fivefold site", "HfF₄(100)", "InF₃(01-12)", "LaF₃(0001)", "LiF(100)", "MgF₂(110)", "ZnF₂(110)", "amorphous AlF₃", "amorphous AlOF", "amorphous Al₂O₃ with 7.2 F per nm²", "amorphous HfF₄", "amorphous HfO₂ with 6.7 F per nm²", "fluorinated monoclinic HfO₂(-111), with 18.3 F per nm²", "fluorinated monoclinic ZrO₂(-111), with 18.0 F per nm²", "fluorinated wurtzite ZnO(10-10), with 11.9 F per nm²", "fluorinated α-Al₂O₃(0001), with 10.2 F per nm²", "fluorinated α-Al₂O₃(0001), with 15.3 F per nm²", "fluorinated β-Ga₂O₃(010), with 11.6 F per nm²", "α-AlF₃(01-12) at its fivefold site", "α-AlF₃(01-12) at its sixfold site", "α-AlF₃(01-12) with one added AlF₃ unit", "α-AlF₃(11-20)", "β-ZrF₄(-111)", "β-ZrF₄(100)", "β-ZrF₄(100) with one added ZrF₄ unit"], "about": "A model of a step in thermal atomic layer etching. Materials and reagents are varied systematically, so this pair needn't be a known or workable etch. A star marks what is bound to the surface. Each gas is the one written molecule, though some would condense or form dimers, as those of Al and Ga do strongly. Plane-wave PAW DFT on slabs in the DFT code, with no zero-point terms. A learned potential proposed the structures, r²SCAN+rVV10 converged them, and any other method is a single point on those. This sort missed our check against the temperatures at which chlorosilanes begin to exchange Cl for F on fluoride powders, which tests only an order. Over 14 cases, the path's highest point over the free reagent in r²SCAN+rVV10 put 16 of 22 like pairs (73%) in the measured order, where the mark was 75% and chance gives 50%. No other reagent or sort of surface was tested. Si(CH₃)₄, which doesn't react, lay above SiCl₄ on 5 of the 5 fluorides that have both values, where the mark was 5 of 6. No single step's measured barrier was found. RPBE has no dispersion term, so can put a state that dispersion binds, as it does a large adsorbed molecule, far too high. The methods' agreement is therefore also counted without it. A search with twice the effort and another seed led DFT to a highest saddle or a product over 0.1 eV lower in 8 of 28 repeated cases (by up to 1.19 eV), and to another sort of outcome in 3. On bare oxides alone, it found a lower one in 4 of 7. "}, {"for": ["amorphous SiO₂ with 4.1 F per nm²", "α-cristobalite SiO₂(101) with 4.9 F per nm²"], "about": "A model of a step in thermal atomic layer etching. Materials and reagents are varied systematically, so this pair needn't be a known or workable etch. A star marks what is bound to the surface. Each gas is the one written molecule, though some would condense or form dimers, as those of Al and Ga do strongly. Plane-wave PAW DFT on slabs in the DFT code, with no zero-point terms. A learned potential proposed the structures, r²SCAN+rVV10 converged them, and any other method is a single point on those. This sort missed our check against the temperatures at which chlorosilanes begin to exchange Cl for F on fluoride powders, which tests only an order. Over 14 cases, the path's highest point over the free reagent in r²SCAN+rVV10 put 16 of 22 like pairs (73%) in the measured order, where the mark was 75% and chance gives 50%. No other reagent or sort of surface was tested. Si(CH₃)₄, which doesn't react, lay above SiCl₄ on 5 of the 5 fluorides that have both values, where the mark was 5 of 6. No single step's measured barrier was found. RPBE has no dispersion term, so can put a state that dispersion binds, as it does a large adsorbed molecule, far too high. The methods' agreement is therefore also counted without it. A value “on a cluster” is a hybrid's on the slab, corrected to the named method on a cluster that is cut from it, and so isn't independent of that hybrid's. A search with twice the effort and another seed led DFT to a highest saddle or a product over 0.1 eV lower in 8 of 28 repeated cases (by up to 1.19 eV), and to another sort of outcome in 3. On bare oxides alone, it found a lower one in 4 of 7. "}], "members": [{"member": "GaF₃(01-12) at its fivefold site", "note": "F* + B(CH₃)₃ → CH₃* + BF(CH₃)₂. B goes to a terminal F that isn't bonded to that Ga atom. In r²SCAN+rVV10 this path's own products lie 0.6 eV above the saddle. Its own record lists a doubt.", "r²SCAN+rVV10": 0.23, "HSE06-D3(BJ)": 0.25, "rev-vdW-DF2": 0.22, "RPBE": 0.4, "ωB97M-V": 0.26}, {"member": "HfF₄(100)", "note": "F* + B(CH₃)₃ → CH₃* + BF(CH₃)₂. B goes to a terminal F of the same Hf atom. In r²SCAN+rVV10 this path's own products lie 0.7 eV above the saddle.", "r²SCAN+rVV10": 0.43, "HSE06-D3(BJ)": 0.51, "rev-vdW-DF2": 0.52, "RPBE": 0.76, "ωB97M-V": 0.43}, {"member": "InF₃(01-12)", "note": "F* + B(CH₃)₃ → CH₃* + BF(CH₃)₂. B goes to a bridging F of the same In atom. The B–F bond forms before the path's start. Any barrier on the way into that adduct is unknown. In r²SCAN+rVV10 this path's own products lie 0.4 eV above the saddle.", "r²SCAN+rVV10": 0.12, "HSE06-D3(BJ)": 0.11, "rev-vdW-DF2": 0.05, "RPBE": 0.06, "ωB97M-V": 0.13}, {"member": "LaF₃(0001)", "note": "F* + B(CH₃)₃ → CH₃* + BF(CH₃)₂. B goes to a bridging F of the same La atom. The B–F bond is already made at the path's start, so its saddle is only a later part's, and an earlier one may lie higher. In r²SCAN+rVV10 this path's own products lie 0.2 eV above the saddle. No path was converged up to one of its minima, so a higher saddle may lie there. Its own record lists a doubt. It counts from the gas bound at another site.", "r²SCAN+rVV10": 1.98, "HSE06-D3(BJ)": 1.97, "rev-vdW-DF2": 1.93, "RPBE": 1.76, "ωB97M-V": 2.01}, {"member": "LiF(100)", "note": "F* + B(CH₃)₃ → CH₃* + BF(CH₃)₂. B goes to a bridging F that isn't bonded to that Li atom. Once the gas had left, the ligand moved to another atom. No saddle was found on its path, and the barrier is unknown."}, {"member": "MgF₂(110)", "note": "F* + B(CH₃)₃ → CH₃* + BF(CH₃)₂. B goes to a bridging F that isn't bonded to that Mg atom. In r²SCAN+rVV10 this path's own products lie 1.0 eV above the saddle. Its own record lists a doubt.", "r²SCAN+rVV10": 2.21, "HSE06-D3(BJ)": 2.27, "rev-vdW-DF2": 2.11, "RPBE": 2.19, "ωB97M-V": 2.25}, {"member": "ZnF₂(110)", "note": "F* + B(CH₃)₃ → CH₃* + BF(CH₃)₂. B goes to a bridging F that isn't bonded to that Zn atom. In r²SCAN+rVV10 this path's own products lie 0.4 eV above the saddle.", "r²SCAN+rVV10": 1.06, "HSE06-D3(BJ)": 1.03, "rev-vdW-DF2": 0.91, "RPBE": 0.89, "ωB97M-V": 1.1}, {"member": "amorphous AlF₃", "note": "F* + B(CH₃)₃ → CH₃* + BF(CH₃)₂. B goes to a terminal F of the same Al atom. No path was converged up to one of its minima, so a higher saddle may lie there. Its own record lists a doubt.", "r²SCAN+rVV10": 1.02, "HSE06-D3(BJ)": 1.05, "rev-vdW-DF2": 0.95, "RPBE": 0.79, "ωB97M-V": 1.0}, {"member": "amorphous AlOF", "note": "F* + B(CH₃)₃ → CH₃* + BF(CH₃)₂. B goes to a terminal F that isn't bonded to that Al atom. Its starting surface lies 0.2 eV above its lowest form. Its own record lists a doubt.", "r²SCAN+rVV10": 1.49, "HSE06-D3(BJ)": 1.49, "rev-vdW-DF2": 1.45, "RPBE": 1.63, "ωB97M-V": 1.54}, {"member": "amorphous Al₂O₃ with 7.2 F per nm²", "note": "F* + B(CH₃)₃ → CH₃* + BF(CH₃)₂. B goes to a terminal F of the same Al atom. In r²SCAN+rVV10 this path's own products lie 0.1 eV above the saddle. It's on the prepared surface, which can rebuild to a lower form. Its own record lists a doubt.", "r²SCAN+rVV10": 0.63, "HSE06-D3(BJ)": 0.66, "rev-vdW-DF2": 0.63, "RPBE": 0.62, "ωB97M-V": 0.68}, {"member": "amorphous HfF₄", "note": "F* + B(CH₃)₃ → CH₃* + BF(CH₃)₂. B goes to a terminal F of the same Hf atom. In r²SCAN+rVV10 this path's own products lie 0.6 eV above the saddle. Its own record lists a doubt.", "r²SCAN+rVV10": 0.56, "HSE06-D3(BJ)": 0.69, "rev-vdW-DF2": 0.73, "RPBE": 1.15, "ωB97M-V": 0.58}, {"member": "amorphous HfO₂ with 6.7 F per nm²", "note": "F* + B(CH₃)₃ → CH₃* + BF(CH₃)₂. B goes to a terminal F of the same Hf atom. In r²SCAN+rVV10 this path's own products lie 0.4 eV above the saddle. The whole face can rebuild to a lower form. Its starting surface lies 0.2 eV above its lowest form. Its own record lists a doubt.", "r²SCAN+rVV10": 1.01, "HSE06-D3(BJ)": 1.07, "rev-vdW-DF2": 0.93, "RPBE": 0.54, "ωB97M-V": 0.97}, {"member": "amorphous SiO₂ with 4.1 F per nm²", "note": "F* + B(CH₃)₃ → CH₃* + BF(CH₃)₂. B goes to a terminal F of the same Si atom. It's on the prepared surface, which can rebuild to a lower form. Its own record lists a doubt.", "r²SCAN+rVV10": 1.99, "CCSD(T) on a cluster": 2.19, "HSE06-D3(BJ)": 2.04, "rev-vdW-DF2": 1.93, "RPBE": 1.78, "ωB97M-V": 2.04}, {"member": "fluorinated monoclinic HfO₂(-111), with 18.3 F per nm²", "note": "F* + B(CH₃)₃ → CH₃* + BF(CH₃)₂. B goes to a terminal F of the same Hf atom. It's on the prepared surface, which can rebuild to a lower form. Its own record lists a doubt.", "r²SCAN+rVV10": 1.29, "HSE06-D3(BJ)": 1.32, "rev-vdW-DF2": 1.32, "RPBE": 1.69, "ωB97M-V": 1.3}, {"member": "fluorinated monoclinic ZrO₂(-111), with 18.0 F per nm²", "note": "F* + B(CH₃)₃ → CH₃* + BF(CH₃)₂. B goes to a terminal F of the same Zr atom. It's on the prepared surface, which can rebuild to a lower form. Its own record lists a doubt.", "r²SCAN+rVV10": 1.25, "HSE06-D3(BJ)": 1.29, "rev-vdW-DF2": 1.28, "RPBE": 1.7, "ωB97M-V": 1.28}, {"member": "fluorinated wurtzite ZnO(10-10), with 11.9 F per nm²", "note": "F* + B(CH₃)₃ → CH₃* + BF(CH₃)₂. B goes to a bridging F of the same Zn atom. It's on the prepared surface, which can rebuild to a lower form. Its own record lists a doubt.", "r²SCAN+rVV10": 0.61, "HSE06-D3(BJ)": 0.64, "rev-vdW-DF2": 0.62, "RPBE": 0.81, "ωB97M-V": 0.65}, {"member": "fluorinated α-Al₂O₃(0001), with 10.2 F per nm²", "note": "F* + B(CH₃)₃ → CH₃* + BF(CH₃)₂. B goes to a terminal F of the same Al atom. In r²SCAN+rVV10 this path's own products lie 0.1 eV above the saddle. It's on the prepared surface, which can rebuild to a lower form. Its own record lists a doubt.", "r²SCAN+rVV10": 0.38, "HSE06-D3(BJ)": 0.35, "rev-vdW-DF2": 0.37, "RPBE": 0.44, "ωB97M-V": 0.39}, {"member": "fluorinated α-Al₂O₃(0001), with 15.3 F per nm²", "note": "F* + B(CH₃)₃ → CH₃* + BF(CH₃)₂. B goes to a bridging F of the same Al atom. The path also pulls the metal atom from its site. In r²SCAN+rVV10 this path's own products lie 0.1 eV above the saddle. Its path ends far above the lowest product."}, {"member": "fluorinated β-Ga₂O₃(010), with 11.6 F per nm²", "note": "F* + B(CH₃)₃ → CH₃* + BF(CH₃)₂. B goes to a bridging F of the same Ga atom. It's on the prepared surface, which can rebuild to a lower form.", "r²SCAN+rVV10": 0.36, "HSE06-D3(BJ)": 0.3, "rev-vdW-DF2": 0.38, "RPBE": 0.43, "ωB97M-V": 0.37}, {"member": "α-AlF₃(01-12) at its fivefold site", "note": "F* + B(CH₃)₃ → CH₃* + BF(CH₃)₂. B goes to a terminal F that isn't bonded to that Al atom. In r²SCAN+rVV10 this path's own products lie 1.3 eV above the saddle.", "r²SCAN+rVV10": 0.67, "HSE06-D3(BJ)": 0.67, "rev-vdW-DF2": 0.66, "RPBE": 0.81, "ωB97M-V": 0.7}, {"member": "α-AlF₃(01-12) at its sixfold site", "note": "F* + B(CH₃)₃ → CH₃* + BF(CH₃)₂. B goes to a terminal F of the same Al atom. The path starts after a move of one of the surface's F, whose barrier is unknown. In r²SCAN+rVV10 this path's own products lie 0.3 eV above the saddle. No path was converged up to one of its minima, so a higher saddle may lie there. Its path's highest saddle is another motion's."}, {"member": "α-AlF₃(01-12) with one added AlF₃ unit", "note": "F* + B(CH₃)₃ → CH₃* + BF(CH₃)₂. B goes to a bridging F of the same Al atom. The B–F bond is already made at the path's start, so its saddle is only a later part's, and an earlier one may lie higher. No path was converged up to one of its minima, so a higher saddle may lie there. Its own record lists a doubt.", "r²SCAN+rVV10": 1.4, "HSE06-D3(BJ)": 1.27, "rev-vdW-DF2": 1.14, "RPBE": 0.67, "ωB97M-V": 1.36}, {"member": "α-AlF₃(11-20)", "note": "F* + B(CH₃)₃ → CH₃* + BF(CH₃)₂. B goes to a terminal F of the same Al atom. The B–F bond forms before the path's start. A rough scan in DFT found no higher saddle on the way into that adduct. In r²SCAN+rVV10 this path's own products lie 0.5 eV above the saddle.", "r²SCAN+rVV10": 0.47, "HSE06-D3(BJ)": 0.39, "rev-vdW-DF2": 0.39, "RPBE": 0.24, "ωB97M-V": 0.43}, {"member": "α-cristobalite SiO₂(101) with 4.9 F per nm²", "note": "F* + B(CH₃)₃ → CH₃* + BF(CH₃)₂. B goes to a terminal F of the same Si atom.", "r²SCAN+rVV10": 1.82, "CCSD(T) on a cluster": 1.99, "HSE06-D3(BJ)": 1.84, "rev-vdW-DF2": 1.76, "RPBE": 2.04, "ωB97M-V": 1.84}, {"member": "β-ZrF₄(-111)", "note": "F* + B(CH₃)₃ → CH₃* + BF(CH₃)₂. B goes to a terminal F of the same Zr atom. In r²SCAN+rVV10 this path's own products lie 0.3 eV above the saddle.", "r²SCAN+rVV10": 0.87, "HSE06-D3(BJ)": 0.98, "rev-vdW-DF2": 0.99, "RPBE": 1.3, "ωB97M-V": 0.91}, {"member": "β-ZrF₄(100)", "note": "F* + B(CH₃)₃ → CH₃* + BF(CH₃)₂. B goes to a terminal F of the same Zr atom. In r²SCAN+rVV10 this path's own products lie 0.7 eV above the saddle. Its own record lists a doubt.", "r²SCAN+rVV10": 0.44, "HSE06-D3(BJ)": 0.52, "rev-vdW-DF2": 0.57, "RPBE": 1.06, "ωB97M-V": 0.47}, {"member": "β-ZrF₄(100) with one added ZrF₄ unit", "note": "F* + B(CH₃)₃ → CH₃* + BF(CH₃)₂. B goes to a terminal F of the same Zr atom. In r²SCAN+rVV10 this path's own products lie 0.7 eV above the saddle. Its starting surface lies 0.1 eV above its lowest form. Its own record lists a doubt.", "r²SCAN+rVV10": 0.54, "HSE06-D3(BJ)": 0.59, "rev-vdW-DF2": 0.59, "RPBE": 0.76, "ωB97M-V": 0.54}], "agreement": {"margin": 0.03, "all methods but RPBE and CCSD(T) on a cluster": {"on_each_member's_sign": {"agree": 24, "disagree": 0}, "on_each_pair's_order": {"agree": 251, "disagree": 11, "too_close_to_tell": 14}}, "all methods": {"on_each_member's_sign": {"agree": 24, "disagree": 0}, "on_each_pair's_order": {"agree": 215, "disagree": 44, "too_close_to_tell": 17}}, "HSE06-D3(BJ) against r²SCAN+rVV10": {"on_each_member's_sign": {"agree": 24, "disagree": 0}, "on_each_pair's_order": {"agree": 258, "disagree": 4, "too_close_to_tell": 14}, "mean_difference": 0.0196, "mean_absolute_difference_as_percent_of_the_mean_size": 5.1, "mean_absolute_difference_in_changes_between_members_as_percent_of_their_mean_size": 9.5}, "rev-vdW-DF2 against r²SCAN+rVV10": {"on_each_member's_sign": {"agree": 24, "disagree": 0}, "on_each_pair's_order": {"agree": 253, "disagree": 10, "too_close_to_tell": 13}, "mean_difference": -0.0167, "mean_absolute_difference_as_percent_of_the_mean_size": 7.4, "mean_absolute_difference_in_changes_between_members_as_percent_of_their_mean_size": 15.0}, "ωB97M-V against r²SCAN+rVV10": {"on_each_member's_sign": {"agree": 24, "disagree": 0}, "on_each_pair's_order": {"agree": 266, "disagree": 0, "too_close_to_tell": 10}, "mean_difference": 0.0167, "mean_absolute_difference_as_percent_of_the_mean_size": 3.0, "mean_absolute_difference_in_changes_between_members_as_percent_of_their_mean_size": 4.5}, "RPBE against r²SCAN+rVV10": {"on_each_member's_sign": {"agree": 24, "disagree": 0}, "on_each_pair's_order": {"agree": 219, "disagree": 42, "too_close_to_tell": 15}, "mean_difference": 0.0704, "mean_absolute_difference_as_percent_of_the_mean_size": 28.0, "mean_absolute_difference_in_changes_between_members_as_percent_of_their_mean_size": 54.1}, "CCSD(T) on a cluster against r²SCAN+rVV10": {"on_each_member's_sign": {"agree": 2, "disagree": 0}, "on_each_pair's_order": {"agree": 1, "disagree": 0}, "mean_difference": 0.185, "mean_absolute_difference_as_percent_of_the_mean_size": 9.7, "mean_absolute_difference_in_changes_between_members_as_percent_of_their_mean_size": 17.6}}}, {"quantity": "the largest rise on the whole way from the reactants to the products, any desorption included, in eV", "methods_and_checks": [{"for": ["GaF₃(01-12) at its fivefold site", "HfF₄(100)", "InF₃(01-12)", "LaF₃(0001)", "LiF(100)", "MgF₂(110)", "ZnF₂(110)", "amorphous AlF₃", "amorphous AlOF", "amorphous Al₂O₃ with 7.2 F per nm²", "amorphous HfF₄", "amorphous HfO₂ with 6.7 F per nm²", "fluorinated monoclinic HfO₂(-111), with 18.3 F per nm²", "fluorinated monoclinic ZrO₂(-111), with 18.0 F per nm²", "fluorinated wurtzite ZnO(10-10), with 11.9 F per nm²", "fluorinated α-Al₂O₃(0001), with 10.2 F per nm²", "fluorinated α-Al₂O₃(0001), with 15.3 F per nm²", "fluorinated β-Ga₂O₃(010), with 11.6 F per nm²", "α-AlF₃(01-12) at its fivefold site", "α-AlF₃(01-12) at its sixfold site", "α-AlF₃(01-12) with one added AlF₃ unit", "α-AlF₃(11-20)", "β-ZrF₄(-111)", "β-ZrF₄(100)", "β-ZrF₄(100) with one added ZrF₄ unit"], "about": "A model of a step in thermal atomic layer etching. Materials and reagents are varied systematically, so this pair needn't be a known or workable etch. A star marks what is bound to the surface. Each gas is the one written molecule, though some would condense or form dimers, as those of Al and Ga do strongly. Plane-wave PAW DFT on slabs in the DFT code, with no zero-point terms. A learned potential proposed the structures, r²SCAN+rVV10 converged them, and any other method is a single point on those. This sort missed our check against the temperatures at which chlorosilanes begin to exchange Cl for F on fluoride powders, which tests only an order. Over 14 cases, the path's highest point over the free reagent in r²SCAN+rVV10 put 16 of 22 like pairs (73%) in the measured order, where the mark was 75% and chance gives 50%. No other reagent or sort of surface was tested. Si(CH₃)₄, which doesn't react, lay above SiCl₄ on 5 of the 5 fluorides that have both values, where the mark was 5 of 6. No single step's measured barrier was found. RPBE has no dispersion term, so can put a state that dispersion binds, as it does a large adsorbed molecule, far too high. The methods' agreement is therefore also counted without it. A search with twice the effort and another seed led DFT to a highest saddle or a product over 0.1 eV lower in 8 of 28 repeated cases (by up to 1.19 eV), and to another sort of outcome in 3. On bare oxides alone, it found a lower one in 4 of 7. "}, {"for": ["amorphous SiO₂ with 4.1 F per nm²", "α-cristobalite SiO₂(101) with 4.9 F per nm²"], "about": "A model of a step in thermal atomic layer etching. Materials and reagents are varied systematically, so this pair needn't be a known or workable etch. A star marks what is bound to the surface. Each gas is the one written molecule, though some would condense or form dimers, as those of Al and Ga do strongly. Plane-wave PAW DFT on slabs in the DFT code, with no zero-point terms. A learned potential proposed the structures, r²SCAN+rVV10 converged them, and any other method is a single point on those. This sort missed our check against the temperatures at which chlorosilanes begin to exchange Cl for F on fluoride powders, which tests only an order. Over 14 cases, the path's highest point over the free reagent in r²SCAN+rVV10 put 16 of 22 like pairs (73%) in the measured order, where the mark was 75% and chance gives 50%. No other reagent or sort of surface was tested. Si(CH₃)₄, which doesn't react, lay above SiCl₄ on 5 of the 5 fluorides that have both values, where the mark was 5 of 6. No single step's measured barrier was found. RPBE has no dispersion term, so can put a state that dispersion binds, as it does a large adsorbed molecule, far too high. The methods' agreement is therefore also counted without it. A value “on a cluster” is a hybrid's on the slab, corrected to the named method on a cluster that is cut from it, and so isn't independent of that hybrid's. A search with twice the effort and another seed led DFT to a highest saddle or a product over 0.1 eV lower in 8 of 28 repeated cases (by up to 1.19 eV), and to another sort of outcome in 3. On bare oxides alone, it found a lower one in 4 of 7. "}], "members": [{"member": "GaF₃(01-12) at its fivefold site", "note": "F* + B(CH₃)₃ → CH₃* + BF(CH₃)₂. B goes to a terminal F that isn't bonded to that Ga atom. In r²SCAN+rVV10 this path's own products lie 0.6 eV above the saddle. In r²SCAN+rVV10 it is the leaving molecule's desorption (with any later settling of the surface), after the exchange, from the most strongly bound state that a separate search found, into which no path was calculated. Along the path alone it's 1.16 eV. Its own record lists a doubt.", "r²SCAN+rVV10": 1.52, "HSE06-D3(BJ)": 1.28, "rev-vdW-DF2": 1.18, "RPBE": 0.67, "ωB97M-V": 1.45}, {"member": "HfF₄(100)", "note": "F* + B(CH₃)₃ → CH₃* + BF(CH₃)₂. B goes to a terminal F of the same Hf atom. In r²SCAN+rVV10 this path's own products lie 0.7 eV above the saddle.", "r²SCAN+rVV10": 1.12, "HSE06-D3(BJ)": 1.0, "rev-vdW-DF2": 0.96, "RPBE": 1.32, "ωB97M-V": 1.05}, {"member": "InF₃(01-12)", "note": "F* + B(CH₃)₃ → CH₃* + BF(CH₃)₂. B goes to a bridging F of the same In atom. The B–F bond forms before the path's start. Any barrier on the way into that adduct is unknown. In r²SCAN+rVV10 this path's own products lie 0.4 eV above the saddle. In r²SCAN+rVV10 it is the leaving molecule's desorption (with any later settling of the surface), after the exchange, from the most strongly bound state that a separate search found, into which no path was calculated. Along the path alone it's 0.78 eV.", "r²SCAN+rVV10": 1.13, "HSE06-D3(BJ)": 1.05, "rev-vdW-DF2": 0.91, "RPBE": 0.49, "ωB97M-V": 1.1}, {"member": "LaF₃(0001)", "note": "F* + B(CH₃)₃ → CH₃* + BF(CH₃)₂. B goes to a bridging F of the same La atom. The B–F bond is already made at the path's start, so its saddle is only a later part's, and an earlier one may lie higher. In r²SCAN+rVV10 this path's own products lie 0.2 eV above the saddle. No path was converged up to one of its minima, so a higher saddle may lie there. Its own record lists a doubt. It counts from the gas bound at another site.", "r²SCAN+rVV10": 2.14, "HSE06-D3(BJ)": 2.11, "rev-vdW-DF2": 1.94, "RPBE": 2.23, "ωB97M-V": 2.16}, {"member": "LiF(100)", "note": "F* + B(CH₃)₃ → CH₃* + BF(CH₃)₂. B goes to a bridging F that isn't bonded to that Li atom. Once the gas had left, the ligand moved to another atom. No saddle was found on its path, and the barrier is unknown."}, {"member": "MgF₂(110)", "note": "F* + B(CH₃)₃ → CH₃* + BF(CH₃)₂. B goes to a bridging F that isn't bonded to that Mg atom. In r²SCAN+rVV10 this path's own products lie 1.0 eV above the saddle. Its path ends far above the lowest product."}, {"member": "ZnF₂(110)", "note": "F* + B(CH₃)₃ → CH₃* + BF(CH₃)₂. B goes to a bridging F that isn't bonded to that Zn atom. In r²SCAN+rVV10 this path's own products lie 0.4 eV above the saddle.", "r²SCAN+rVV10": 1.5, "HSE06-D3(BJ)": 1.32, "rev-vdW-DF2": 1.06, "RPBE": 1.33, "ωB97M-V": 1.44}, {"member": "amorphous AlF₃", "note": "F* + B(CH₃)₃ → CH₃* + BF(CH₃)₂. B goes to a terminal F of the same Al atom. No path was converged up to one of its minima, so a higher saddle may lie there. Its own record lists a doubt.", "r²SCAN+rVV10": 1.02, "HSE06-D3(BJ)": 1.05, "rev-vdW-DF2": 0.95, "RPBE": 1.06, "ωB97M-V": 1.0}, {"member": "amorphous AlOF", "note": "F* + B(CH₃)₃ → CH₃* + BF(CH₃)₂. B goes to a terminal F that isn't bonded to that Al atom. A rearrangement probably hides the desorption's cost, so it may be far too low. Its starting surface lies 0.2 eV above its lowest form. Its own record lists a doubt.", "r²SCAN+rVV10": 1.49, "HSE06-D3(BJ)": 1.49, "rev-vdW-DF2": 1.45, "RPBE": 2.18, "ωB97M-V": 1.54}, {"member": "amorphous Al₂O₃ with 7.2 F per nm²", "note": "F* + B(CH₃)₃ → CH₃* + BF(CH₃)₂. B goes to a terminal F of the same Al atom. In r²SCAN+rVV10 this path's own products lie 0.1 eV above the saddle. It's on the prepared surface, which can rebuild to a lower form. In r²SCAN+rVV10 it is the leaving molecule's desorption (with any later settling of the surface), after the exchange, from the most strongly bound state that a separate search found, into which no path was calculated. Along the path alone it's 0.75 eV. Its own record lists a doubt.", "r²SCAN+rVV10": 0.9, "HSE06-D3(BJ)": 0.83, "rev-vdW-DF2": 0.73, "RPBE": 0.92, "ωB97M-V": 0.9}, {"member": "amorphous HfF₄", "note": "F* + B(CH₃)₃ → CH₃* + BF(CH₃)₂. B goes to a terminal F of the same Hf atom. In r²SCAN+rVV10 this path's own products lie 0.6 eV above the saddle. Its own record lists a doubt.", "r²SCAN+rVV10": 1.2, "HSE06-D3(BJ)": 1.15, "rev-vdW-DF2": 1.14, "RPBE": 1.28, "ωB97M-V": 1.12}, {"member": "amorphous HfO₂ with 6.7 F per nm²", "note": "F* + B(CH₃)₃ → CH₃* + BF(CH₃)₂. B goes to a terminal F of the same Hf atom. In r²SCAN+rVV10 this path's own products lie 0.4 eV above the saddle. The whole face can rebuild to a lower form. Its starting surface lies 0.2 eV above its lowest form. Its own record lists a doubt.", "r²SCAN+rVV10": 1.4, "HSE06-D3(BJ)": 1.34, "rev-vdW-DF2": 1.16, "RPBE": 1.14, "ωB97M-V": 1.35}, {"member": "amorphous SiO₂ with 4.1 F per nm²", "note": "F* + B(CH₃)₃ → CH₃* + BF(CH₃)₂. B goes to a terminal F of the same Si atom. It's on the prepared surface, which can rebuild to a lower form. Its own record lists a doubt.", "r²SCAN+rVV10": 1.99, "CCSD(T) on a cluster": 2.19, "HSE06-D3(BJ)": 2.04, "rev-vdW-DF2": 1.93, "RPBE": 2.23, "ωB97M-V": 2.04}, {"member": "fluorinated monoclinic HfO₂(-111), with 18.3 F per nm²", "note": "F* + B(CH₃)₃ → CH₃* + BF(CH₃)₂. B goes to a terminal F of the same Hf atom. It's on the prepared surface, which can rebuild to a lower form. Its own record lists a doubt.", "r²SCAN+rVV10": 1.29, "HSE06-D3(BJ)": 1.32, "rev-vdW-DF2": 1.32, "RPBE": 1.98, "ωB97M-V": 1.3}, {"member": "fluorinated monoclinic ZrO₂(-111), with 18.0 F per nm²", "note": "F* + B(CH₃)₃ → CH₃* + BF(CH₃)₂. B goes to a terminal F of the same Zr atom. It's on the prepared surface, which can rebuild to a lower form. Its own record lists a doubt.", "r²SCAN+rVV10": 1.25, "HSE06-D3(BJ)": 1.29, "rev-vdW-DF2": 1.28, "RPBE": 1.98, "ωB97M-V": 1.28}, {"member": "fluorinated wurtzite ZnO(10-10), with 11.9 F per nm²", "note": "F* + B(CH₃)₃ → CH₃* + BF(CH₃)₂. B goes to a bridging F of the same Zn atom. It's on the prepared surface, which can rebuild to a lower form. Its path ends far above the lowest product."}, {"member": "fluorinated α-Al₂O₃(0001), with 10.2 F per nm²", "note": "F* + B(CH₃)₃ → CH₃* + BF(CH₃)₂. B goes to a terminal F of the same Al atom. In r²SCAN+rVV10 this path's own products lie 0.1 eV above the saddle. It's on the prepared surface, which can rebuild to a lower form. In r²SCAN+rVV10 it is the leaving molecule's desorption (with any later settling of the surface), after the exchange, from the most strongly bound state that a separate search found, into which no path was calculated. Along the path alone it's 0.50 eV. Its own record lists a doubt.", "r²SCAN+rVV10": 0.93, "HSE06-D3(BJ)": 0.8, "rev-vdW-DF2": 0.72, "RPBE": 0.94, "ωB97M-V": 0.89}, {"member": "fluorinated α-Al₂O₃(0001), with 15.3 F per nm²", "note": "F* + B(CH₃)₃ → CH₃* + BF(CH₃)₂. B goes to a bridging F of the same Al atom. The path also pulls the metal atom from its site. In r²SCAN+rVV10 this path's own products lie 0.1 eV above the saddle. Its path ends far above the lowest product."}, {"member": "fluorinated β-Ga₂O₃(010), with 11.6 F per nm²", "note": "F* + B(CH₃)₃ → CH₃* + BF(CH₃)₂. B goes to a bridging F of the same Ga atom. It's on the prepared surface, which can rebuild to a lower form.", "r²SCAN+rVV10": 1.2, "HSE06-D3(BJ)": 0.99, "rev-vdW-DF2": 0.83, "RPBE": 1.06, "ωB97M-V": 1.16}, {"member": "α-AlF₃(01-12) at its fivefold site", "note": "F* + B(CH₃)₃ → CH₃* + BF(CH₃)₂. B goes to a terminal F that isn't bonded to that Al atom. In r²SCAN+rVV10 this path's own products lie 1.3 eV above the saddle.", "r²SCAN+rVV10": 1.99, "HSE06-D3(BJ)": 1.84, "rev-vdW-DF2": 1.71, "RPBE": 1.26, "ωB97M-V": 1.9}, {"member": "α-AlF₃(01-12) at its sixfold site", "note": "F* + B(CH₃)₃ → CH₃* + BF(CH₃)₂. B goes to a terminal F of the same Al atom. The path starts after a move of one of the surface's F, whose barrier is unknown. In r²SCAN+rVV10 this path's own products lie 0.3 eV above the saddle. No path was converged up to one of its minima, so a higher saddle may lie there. Its path's highest saddle is another motion's. In r²SCAN+rVV10 it is the leaving molecule's desorption (with any later settling of the surface), after the exchange, from the most strongly bound state that a separate search found, into which no path was calculated. Along the path alone it's 1.36 eV. Its own record lists a doubt.", "r²SCAN+rVV10": 1.51, "HSE06-D3(BJ)": 1.29, "rev-vdW-DF2": 1.21, "RPBE": 1.32, "ωB97M-V": 1.46}, {"member": "α-AlF₃(01-12) with one added AlF₃ unit", "note": "No reliable value was found."}, {"member": "α-AlF₃(11-20)", "note": "F* + B(CH₃)₃ → CH₃* + BF(CH₃)₂. B goes to a terminal F of the same Al atom. The B–F bond forms before the path's start. A rough scan in DFT found no higher saddle on the way into that adduct. In r²SCAN+rVV10 this path's own products lie 0.5 eV above the saddle. In r²SCAN+rVV10 it is the leaving molecule's desorption (with any later settling of the surface), after the exchange, from the most strongly bound state that a separate search found, into which no path was calculated. Along the path alone it's 0.98 eV.", "r²SCAN+rVV10": 1.24, "HSE06-D3(BJ)": 1.04, "rev-vdW-DF2": 0.97, "RPBE": 0.74, "ωB97M-V": 1.18}, {"member": "α-cristobalite SiO₂(101) with 4.9 F per nm²", "note": "F* + B(CH₃)₃ → CH₃* + BF(CH₃)₂. B goes to a terminal F of the same Si atom.", "r²SCAN+rVV10": 1.82, "CCSD(T) on a cluster": 1.99, "HSE06-D3(BJ)": 1.84, "rev-vdW-DF2": 1.76, "RPBE": 2.28, "ωB97M-V": 1.84}, {"member": "β-ZrF₄(-111)", "note": "F* + B(CH₃)₃ → CH₃* + BF(CH₃)₂. B goes to a terminal F of the same Zr atom. In r²SCAN+rVV10 this path's own products lie 0.3 eV above the saddle.", "r²SCAN+rVV10": 1.21, "HSE06-D3(BJ)": 1.19, "rev-vdW-DF2": 1.14, "RPBE": 1.57, "ωB97M-V": 1.2}, {"member": "β-ZrF₄(100)", "note": "F* + B(CH₃)₃ → CH₃* + BF(CH₃)₂. B goes to a terminal F of the same Zr atom. In r²SCAN+rVV10 this path's own products lie 0.7 eV above the saddle. Its own record lists a doubt.", "r²SCAN+rVV10": 1.11, "HSE06-D3(BJ)": 1.02, "rev-vdW-DF2": 1.04, "RPBE": 1.37, "ωB97M-V": 1.09}, {"member": "β-ZrF₄(100) with one added ZrF₄ unit", "note": "F* + B(CH₃)₃ → CH₃* + BF(CH₃)₂. B goes to a terminal F of the same Zr atom. In r²SCAN+rVV10 this path's own products lie 0.7 eV above the saddle. Its starting surface lies 0.1 eV above its lowest form. Its own record lists a doubt.", "r²SCAN+rVV10": 1.19, "HSE06-D3(BJ)": 1.09, "rev-vdW-DF2": 1.08, "RPBE": 1.07, "ωB97M-V": 1.17}], "agreement": {"margin": 0.03, "all methods but RPBE and CCSD(T) on a cluster": {"on_each_member's_sign": {"agree": 22, "disagree": 0}, "on_each_pair's_order": {"agree": 176, "disagree": 27, "too_close_to_tell": 28}}, "all methods": {"on_each_member's_sign": {"agree": 22, "disagree": 0}, "on_each_pair's_order": {"agree": 141, "disagree": 65, "too_close_to_tell": 25}}, "HSE06-D3(BJ) against r²SCAN+rVV10": {"on_each_member's_sign": {"agree": 22, "disagree": 0}, "on_each_pair's_order": {"agree": 188, "disagree": 8, "too_close_to_tell": 35}, "mean_difference": -0.0809, "mean_absolute_difference_as_percent_of_the_mean_size": 7.0, "mean_absolute_difference_in_changes_between_members_as_percent_of_their_mean_size": 27.9}, "rev-vdW-DF2 against r²SCAN+rVV10": {"on_each_member's_sign": {"agree": 22, "disagree": 0}, "on_each_pair's_order": {"agree": 183, "disagree": 20, "too_close_to_tell": 28}, "mean_difference": -0.167, "mean_absolute_difference_as_percent_of_the_mean_size": 12.6, "mean_absolute_difference_in_changes_between_members_as_percent_of_their_mean_size": 39.3}, "ωB97M-V against r²SCAN+rVV10": {"on_each_member's_sign": {"agree": 22, "disagree": 0}, "on_each_pair's_order": {"agree": 207, "disagree": 0, "too_close_to_tell": 24}, "mean_difference": -0.0241, "mean_absolute_difference_as_percent_of_the_mean_size": 3.0, "mean_absolute_difference_in_changes_between_members_as_percent_of_their_mean_size": 12.6}, "RPBE against r²SCAN+rVV10": {"on_each_member's_sign": {"agree": 22, "disagree": 0}, "on_each_pair's_order": {"agree": 150, "disagree": 55, "too_close_to_tell": 26}, "mean_difference": 0.0123, "mean_absolute_difference_as_percent_of_the_mean_size": 24.8, "mean_absolute_difference_in_changes_between_members_as_percent_of_their_mean_size": 132.4}, "CCSD(T) on a cluster against r²SCAN+rVV10": {"on_each_member's_sign": {"agree": 2, "disagree": 0}, "on_each_pair's_order": {"agree": 1, "disagree": 0}, "mean_difference": 0.185, "mean_absolute_difference_as_percent_of_the_mean_size": 9.7, "mean_absolute_difference_in_changes_between_members_as_percent_of_their_mean_size": 17.6}}}, {"quantity": "the saddle's energy from the gas, in eV", "methods_and_checks": [{"for": ["GaF₃(01-12) at its fivefold site", "HfF₄(100)", "InF₃(01-12)", "LaF₃(0001)", "LiF(100)", "MgF₂(110)", "ZnF₂(110)", "amorphous AlF₃", "amorphous AlOF", "amorphous Al₂O₃ with 7.2 F per nm²", "amorphous HfF₄", "amorphous HfO₂ with 6.7 F per nm²", "fluorinated monoclinic HfO₂(-111), with 18.3 F per nm²", "fluorinated monoclinic ZrO₂(-111), with 18.0 F per nm²", "fluorinated wurtzite ZnO(10-10), with 11.9 F per nm²", "fluorinated α-Al₂O₃(0001), with 10.2 F per nm²", "fluorinated α-Al₂O₃(0001), with 15.3 F per nm²", "fluorinated β-Ga₂O₃(010), with 11.6 F per nm²", "α-AlF₃(01-12) at its fivefold site", "α-AlF₃(01-12) at its sixfold site", "α-AlF₃(01-12) with one added AlF₃ unit", "α-AlF₃(11-20)", "β-ZrF₄(-111)", "β-ZrF₄(100)", "β-ZrF₄(100) with one added ZrF₄ unit"], "about": "A model of a step in thermal atomic layer etching. Materials and reagents are varied systematically, so this pair needn't be a known or workable etch. A star marks what is bound to the surface. Each gas is the one written molecule, though some would condense or form dimers, as those of Al and Ga do strongly. Plane-wave PAW DFT on slabs in the DFT code, with no zero-point terms. A learned potential proposed the structures, r²SCAN+rVV10 converged them, and any other method is a single point on those. This sort missed our check against the temperatures at which chlorosilanes begin to exchange Cl for F on fluoride powders, which tests only an order. Over 14 cases, the path's highest point over the free reagent in r²SCAN+rVV10 put 16 of 22 like pairs (73%) in the measured order, where the mark was 75% and chance gives 50%. No other reagent or sort of surface was tested. Si(CH₃)₄, which doesn't react, lay above SiCl₄ on 5 of the 5 fluorides that have both values, where the mark was 5 of 6. No single step's measured barrier was found. RPBE has no dispersion term, so can put a state that dispersion binds, as it does a large adsorbed molecule, far too high. The methods' agreement is therefore also counted without it. A search with twice the effort and another seed led DFT to a highest saddle or a product over 0.1 eV lower in 8 of 28 repeated cases (by up to 1.19 eV), and to another sort of outcome in 3. On bare oxides alone, it found a lower one in 4 of 7. "}, {"for": ["amorphous SiO₂ with 4.1 F per nm²", "α-cristobalite SiO₂(101) with 4.9 F per nm²"], "about": "A model of a step in thermal atomic layer etching. Materials and reagents are varied systematically, so this pair needn't be a known or workable etch. A star marks what is bound to the surface. Each gas is the one written molecule, though some would condense or form dimers, as those of Al and Ga do strongly. Plane-wave PAW DFT on slabs in the DFT code, with no zero-point terms. A learned potential proposed the structures, r²SCAN+rVV10 converged them, and any other method is a single point on those. This sort missed our check against the temperatures at which chlorosilanes begin to exchange Cl for F on fluoride powders, which tests only an order. Over 14 cases, the path's highest point over the free reagent in r²SCAN+rVV10 put 16 of 22 like pairs (73%) in the measured order, where the mark was 75% and chance gives 50%. No other reagent or sort of surface was tested. Si(CH₃)₄, which doesn't react, lay above SiCl₄ on 5 of the 5 fluorides that have both values, where the mark was 5 of 6. No single step's measured barrier was found. RPBE has no dispersion term, so can put a state that dispersion binds, as it does a large adsorbed molecule, far too high. The methods' agreement is therefore also counted without it. A value “on a cluster” is a hybrid's on the slab, corrected to the named method on a cluster that is cut from it, and so isn't independent of that hybrid's. A search with twice the effort and another seed led DFT to a highest saddle or a product over 0.1 eV lower in 8 of 28 repeated cases (by up to 1.19 eV), and to another sort of outcome in 3. On bare oxides alone, it found a lower one in 4 of 7. "}], "members": [{"member": "GaF₃(01-12) at its fivefold site", "note": "F* + B(CH₃)₃ → CH₃* + BF(CH₃)₂. B goes to a terminal F that isn't bonded to that Ga atom. In r²SCAN+rVV10 this path's own products lie 0.6 eV above the saddle. Its own record lists a doubt.", "r²SCAN+rVV10": -0.58, "HSE06-D3(BJ)": -0.4, "rev-vdW-DF2": -0.37, "RPBE": 0.67, "ωB97M-V": -0.48}, {"member": "HfF₄(100)", "note": "F* + B(CH₃)₃ → CH₃* + BF(CH₃)₂. B goes to a terminal F of the same Hf atom. In r²SCAN+rVV10 this path's own products lie 0.7 eV above the saddle.", "r²SCAN+rVV10": 0.01, "HSE06-D3(BJ)": 0.15, "rev-vdW-DF2": 0.29, "RPBE": 1.32, "ωB97M-V": 0.03}, {"member": "InF₃(01-12)", "note": "F* + B(CH₃)₃ → CH₃* + BF(CH₃)₂. B goes to a bridging F of the same In atom. The B–F bond forms before the path's start. Any barrier on the way into that adduct is unknown. In r²SCAN+rVV10 this path's own products lie 0.4 eV above the saddle.", "r²SCAN+rVV10": -0.31, "HSE06-D3(BJ)": -0.28, "rev-vdW-DF2": -0.29, "RPBE": 0.49, "ωB97M-V": -0.2}, {"member": "LaF₃(0001)", "note": "F* + B(CH₃)₃ → CH₃* + BF(CH₃)₂. B goes to a bridging F of the same La atom. The B–F bond is already made at the path's start, so its saddle is only a later part's, and an earlier one may lie higher. In r²SCAN+rVV10 this path's own products lie 0.2 eV above the saddle. No path was converged up to one of its minima, so a higher saddle may lie there. Its own record lists a doubt.", "r²SCAN+rVV10": 1.25, "HSE06-D3(BJ)": 1.21, "rev-vdW-DF2": 1.38, "RPBE": 2.23, "ωB97M-V": 1.24}, {"member": "LiF(100)", "note": "F* + B(CH₃)₃ → CH₃* + BF(CH₃)₂. B goes to a bridging F that isn't bonded to that Li atom. Once the gas had left, the ligand moved to another atom. No saddle was found on its path, and the barrier is unknown."}, {"member": "MgF₂(110)", "note": "F* + B(CH₃)₃ → CH₃* + BF(CH₃)₂. B goes to a bridging F that isn't bonded to that Mg atom. In r²SCAN+rVV10 this path's own products lie 1.0 eV above the saddle. Its own record lists a doubt.", "r²SCAN+rVV10": 1.39, "HSE06-D3(BJ)": 1.47, "rev-vdW-DF2": 1.49, "RPBE": 2.41, "ωB97M-V": 1.45}, {"member": "ZnF₂(110)", "note": "F* + B(CH₃)₃ → CH₃* + BF(CH₃)₂. B goes to a bridging F that isn't bonded to that Zn atom. In r²SCAN+rVV10 this path's own products lie 0.4 eV above the saddle.", "r²SCAN+rVV10": 0.19, "HSE06-D3(BJ)": 0.33, "rev-vdW-DF2": 0.31, "RPBE": 1.33, "ωB97M-V": 0.3}, {"member": "amorphous AlF₃", "note": "F* + B(CH₃)₃ → CH₃* + BF(CH₃)₂. B goes to a terminal F of the same Al atom. No path was converged up to one of its minima, so a higher saddle may lie there. Its own record lists a doubt.", "r²SCAN+rVV10": 0.38, "HSE06-D3(BJ)": 0.47, "rev-vdW-DF2": 0.46, "RPBE": 1.06, "ωB97M-V": 0.38}, {"member": "amorphous AlOF", "note": "F* + B(CH₃)₃ → CH₃* + BF(CH₃)₂. B goes to a terminal F that isn't bonded to that Al atom. Its starting surface lies 0.2 eV above its lowest form. Its own record lists a doubt.", "r²SCAN+rVV10": 0.99, "HSE06-D3(BJ)": 1.04, "rev-vdW-DF2": 1.15, "RPBE": 2.18, "ωB97M-V": 1.04}, {"member": "amorphous Al₂O₃ with 7.2 F per nm²", "note": "F* + B(CH₃)₃ → CH₃* + BF(CH₃)₂. B goes to a terminal F of the same Al atom. In r²SCAN+rVV10 this path's own products lie 0.1 eV above the saddle. It's on the prepared surface, which can rebuild to a lower form. Its own record lists a doubt.", "r²SCAN+rVV10": 0.15, "HSE06-D3(BJ)": 0.17, "rev-vdW-DF2": 0.26, "RPBE": 0.92, "ωB97M-V": 0.18}, {"member": "amorphous HfF₄", "note": "F* + B(CH₃)₃ → CH₃* + BF(CH₃)₂. B goes to a terminal F of the same Hf atom. In r²SCAN+rVV10 this path's own products lie 0.6 eV above the saddle. Its own record lists a doubt.", "r²SCAN+rVV10": 0.12, "HSE06-D3(BJ)": 0.24, "rev-vdW-DF2": 0.36, "RPBE": 1.28, "ωB97M-V": 0.16}, {"member": "amorphous HfO₂ with 6.7 F per nm²", "note": "F* + B(CH₃)₃ → CH₃* + BF(CH₃)₂. B goes to a terminal F of the same Hf atom. In r²SCAN+rVV10 this path's own products lie 0.4 eV above the saddle. The whole face can rebuild to a lower form. Its starting surface lies 0.2 eV above its lowest form. Its own record lists a doubt.", "r²SCAN+rVV10": 0.31, "HSE06-D3(BJ)": 0.38, "rev-vdW-DF2": 0.47, "RPBE": 1.14, "ωB97M-V": 0.29}, {"member": "amorphous SiO₂ with 4.1 F per nm²", "note": "F* + B(CH₃)₃ → CH₃* + BF(CH₃)₂. B goes to a terminal F of the same Si atom. It's on the prepared surface, which can rebuild to a lower form. Its own record lists a doubt.", "r²SCAN+rVV10": 1.52, "CCSD(T) on a cluster": 1.7, "HSE06-D3(BJ)": 1.56, "rev-vdW-DF2": 1.54, "RPBE": 2.23, "ωB97M-V": 1.54}, {"member": "fluorinated monoclinic HfO₂(-111), with 18.3 F per nm²", "note": "F* + B(CH₃)₃ → CH₃* + BF(CH₃)₂. B goes to a terminal F of the same Hf atom. It's on the prepared surface, which can rebuild to a lower form. Its own record lists a doubt.", "r²SCAN+rVV10": 0.89, "HSE06-D3(BJ)": 0.87, "rev-vdW-DF2": 1.01, "RPBE": 1.98, "ωB97M-V": 0.87}, {"member": "fluorinated monoclinic ZrO₂(-111), with 18.0 F per nm²", "note": "F* + B(CH₃)₃ → CH₃* + BF(CH₃)₂. B goes to a terminal F of the same Zr atom. It's on the prepared surface, which can rebuild to a lower form. Its own record lists a doubt.", "r²SCAN+rVV10": 0.85, "HSE06-D3(BJ)": 0.83, "rev-vdW-DF2": 0.97, "RPBE": 1.98, "ωB97M-V": 0.85}, {"member": "fluorinated wurtzite ZnO(10-10), with 11.9 F per nm²", "note": "F* + B(CH₃)₃ → CH₃* + BF(CH₃)₂. B goes to a bridging F of the same Zn atom. It's on the prepared surface, which can rebuild to a lower form. Its own record lists a doubt.", "r²SCAN+rVV10": 0.11, "HSE06-D3(BJ)": 0.22, "rev-vdW-DF2": 0.29, "RPBE": 1.29, "ωB97M-V": 0.17}, {"member": "fluorinated α-Al₂O₃(0001), with 10.2 F per nm²", "note": "F* + B(CH₃)₃ → CH₃* + BF(CH₃)₂. B goes to a terminal F of the same Al atom. In r²SCAN+rVV10 this path's own products lie 0.1 eV above the saddle. It's on the prepared surface, which can rebuild to a lower form. Its own record lists a doubt.", "r²SCAN+rVV10": -0.02, "HSE06-D3(BJ)": 0.01, "rev-vdW-DF2": 0.13, "RPBE": 0.94, "ωB97M-V": -0.01}, {"member": "fluorinated α-Al₂O₃(0001), with 15.3 F per nm²", "note": "F* + B(CH₃)₃ → CH₃* + BF(CH₃)₂. B goes to a bridging F of the same Al atom. The path also pulls the metal atom from its site. In r²SCAN+rVV10 this path's own products lie 0.1 eV above the saddle. Its path ends far above the lowest product."}, {"member": "fluorinated β-Ga₂O₃(010), with 11.6 F per nm²", "note": "F* + B(CH₃)₃ → CH₃* + BF(CH₃)₂. B goes to a bridging F of the same Ga atom. It's on the prepared surface, which can rebuild to a lower form.", "r²SCAN+rVV10": -0.27, "HSE06-D3(BJ)": -0.19, "rev-vdW-DF2": -0.02, "RPBE": 1.06, "ωB97M-V": -0.19}, {"member": "α-AlF₃(01-12) at its fivefold site", "note": "F* + B(CH₃)₃ → CH₃* + BF(CH₃)₂. B goes to a terminal F that isn't bonded to that Al atom. In r²SCAN+rVV10 this path's own products lie 1.3 eV above the saddle.", "r²SCAN+rVV10": -0.07, "HSE06-D3(BJ)": 0.04, "rev-vdW-DF2": 0.11, "RPBE": 1.06, "ωB97M-V": 0.0}, {"member": "α-AlF₃(01-12) at its sixfold site", "note": "F* + B(CH₃)₃ → CH₃* + BF(CH₃)₂. B goes to a terminal F of the same Al atom. The path starts after a move of one of the surface's F, whose barrier is unknown. In r²SCAN+rVV10 this path's own products lie 0.3 eV above the saddle. No path was converged up to one of its minima, so a higher saddle may lie there. Its path's highest saddle is another motion's."}, {"member": "α-AlF₃(01-12) with one added AlF₃ unit", "note": "F* + B(CH₃)₃ → CH₃* + BF(CH₃)₂. B goes to a bridging F of the same Al atom. The B–F bond is already made at the path's start, so its saddle is only a later part's, and an earlier one may lie higher. No path was converged up to one of its minima, so a higher saddle may lie there. Its own record lists a doubt.", "r²SCAN+rVV10": 0.67, "HSE06-D3(BJ)": 0.65, "rev-vdW-DF2": 0.6, "RPBE": 0.94, "ωB97M-V": 0.67}, {"member": "α-AlF₃(11-20)", "note": "F* + B(CH₃)₃ → CH₃* + BF(CH₃)₂. B goes to a terminal F of the same Al atom. The B–F bond forms before the path's start. A rough scan in DFT found no higher saddle on the way into that adduct. In r²SCAN+rVV10 this path's own products lie 0.5 eV above the saddle.", "r²SCAN+rVV10": -0.29, "HSE06-D3(BJ)": -0.19, "rev-vdW-DF2": -0.12, "RPBE": 0.74, "ωB97M-V": -0.25}, {"member": "α-cristobalite SiO₂(101) with 4.9 F per nm²", "note": "F* + B(CH₃)₃ → CH₃* + BF(CH₃)₂. B goes to a terminal F of the same Si atom.", "r²SCAN+rVV10": 1.5, "CCSD(T) on a cluster": 1.67, "HSE06-D3(BJ)": 1.52, "rev-vdW-DF2": 1.5, "RPBE": 2.28, "ωB97M-V": 1.51}, {"member": "β-ZrF₄(-111)", "note": "F* + B(CH₃)₃ → CH₃* + BF(CH₃)₂. B goes to a terminal F of the same Zr atom. In r²SCAN+rVV10 this path's own products lie 0.3 eV above the saddle.", "r²SCAN+rVV10": 0.52, "HSE06-D3(BJ)": 0.63, "rev-vdW-DF2": 0.73, "RPBE": 1.57, "ωB97M-V": 0.55}, {"member": "β-ZrF₄(100)", "note": "F* + B(CH₃)₃ → CH₃* + BF(CH₃)₂. B goes to a terminal F of the same Zr atom. In r²SCAN+rVV10 this path's own products lie 0.7 eV above the saddle. Its own record lists a doubt.", "r²SCAN+rVV10": 0.1, "HSE06-D3(BJ)": 0.21, "rev-vdW-DF2": 0.35, "RPBE": 1.37, "ωB97M-V": 0.13}, {"member": "β-ZrF₄(100) with one added ZrF₄ unit", "note": "F* + B(CH₃)₃ → CH₃* + BF(CH₃)₂. B goes to a terminal F of the same Zr atom. In r²SCAN+rVV10 this path's own products lie 0.7 eV above the saddle. Its starting surface lies 0.1 eV above its lowest form. Its own record lists a doubt.", "r²SCAN+rVV10": 0.19, "HSE06-D3(BJ)": 0.28, "rev-vdW-DF2": 0.38, "RPBE": 1.07, "ωB97M-V": 0.23}], "agreement": {"margin": 0.03, "all methods but RPBE and CCSD(T) on a cluster": {"on_each_member's_sign": {"agree": 20, "disagree": 1, "too_close_to_tell": 3}, "on_each_pair's_order": {"agree": 249, "disagree": 8, "too_close_to_tell": 19}}, "all methods": {"on_each_member's_sign": {"agree": 17, "disagree": 5, "too_close_to_tell": 2}, "on_each_pair's_order": {"agree": 212, "disagree": 43, "too_close_to_tell": 21}}, "HSE06-D3(BJ) against r²SCAN+rVV10": {"on_each_member's_sign": {"agree": 21, "disagree": 1, "too_close_to_tell": 2}, "on_each_pair's_order": {"agree": 262, "disagree": 2, "too_close_to_tell": 12}, "mean_difference": 0.0675, "mean_absolute_difference_as_percent_of_the_mean_size": 14.4, "mean_absolute_difference_in_changes_between_members_as_percent_of_their_mean_size": 9.8}, "rev-vdW-DF2 against r²SCAN+rVV10": {"on_each_member's_sign": {"agree": 20, "disagree": 1, "too_close_to_tell": 3}, "on_each_pair's_order": {"agree": 253, "disagree": 4, "too_close_to_tell": 19}, "mean_difference": 0.141, "mean_absolute_difference_as_percent_of_the_mean_size": 27.8, "mean_absolute_difference_in_changes_between_members_as_percent_of_their_mean_size": 14.1}, "ωB97M-V against r²SCAN+rVV10": {"on_each_member's_sign": {"agree": 21, "disagree": 0, "too_close_to_tell": 3}, "on_each_pair's_order": {"agree": 261, "disagree": 0, "too_close_to_tell": 15}, "mean_difference": 0.0358, "mean_absolute_difference_as_percent_of_the_mean_size": 7.6, "mean_absolute_difference_in_changes_between_members_as_percent_of_their_mean_size": 6.4}, "RPBE against r²SCAN+rVV10": {"on_each_member's_sign": {"agree": 17, "disagree": 5, "too_close_to_tell": 2}, "on_each_pair's_order": {"agree": 216, "disagree": 38, "too_close_to_tell": 22}, "mean_difference": 0.998, "mean_absolute_difference_as_percent_of_the_mean_size": 188.8, "mean_absolute_difference_in_changes_between_members_as_percent_of_their_mean_size": 39.6}, "CCSD(T) on a cluster against r²SCAN+rVV10": {"on_each_member's_sign": {"agree": 2, "disagree": 0}, "on_each_pair's_order": {"agree": 0, "disagree": 0, "too_close_to_tell": 1}, "mean_difference": 0.175, "mean_absolute_difference_as_percent_of_the_mean_size": 11.6, "mean_absolute_difference_in_changes_between_members_as_percent_of_their_mean_size": null}}}, {"quantity": "the adsorption energy, in eV", "methods_and_checks": [{"for": ["GaF₃(01-12) at its fivefold site", "HfF₄(100)", "InF₃(01-12)", "LaF₃(0001)", "LiF(100)", "MgF₂(110)", "ZnF₂(110)", "amorphous AlF₃", "amorphous AlOF", "amorphous Al₂O₃ with 7.2 F per nm²", "amorphous HfF₄", "amorphous HfO₂ with 6.7 F per nm²", "fluorinated monoclinic HfO₂(-111), with 18.3 F per nm²", "fluorinated monoclinic ZrO₂(-111), with 18.0 F per nm²", "fluorinated wurtzite ZnO(10-10), with 11.9 F per nm²", "fluorinated α-Al₂O₃(0001), with 10.2 F per nm²", "fluorinated α-Al₂O₃(0001), with 15.3 F per nm²", "fluorinated β-Ga₂O₃(010), with 11.6 F per nm²", "α-AlF₃(01-12) at its fivefold site", "α-AlF₃(01-12) at its sixfold site", "α-AlF₃(01-12) with one added AlF₃ unit", "α-AlF₃(11-20)", "β-ZrF₄(-111)", "β-ZrF₄(100)", "β-ZrF₄(100) with one added ZrF₄ unit"], "about": "A model of a step in thermal atomic layer etching. Materials and reagents are varied systematically, so this pair needn't be a known or workable etch. A star marks what is bound to the surface. Each gas is the one written molecule, though some would condense or form dimers, as those of Al and Ga do strongly. Plane-wave PAW DFT on slabs in the DFT code, with no zero-point terms. A learned potential proposed the structures, r²SCAN+rVV10 converged them, and any other method is a single point on those. This sort missed our check against the temperatures at which chlorosilanes begin to exchange Cl for F on fluoride powders, which tests only an order. Over 14 cases, the path's highest point over the free reagent in r²SCAN+rVV10 put 16 of 22 like pairs (73%) in the measured order, where the mark was 75% and chance gives 50%. No other reagent or sort of surface was tested. Si(CH₃)₄, which doesn't react, lay above SiCl₄ on 5 of the 5 fluorides that have both values, where the mark was 5 of 6. No single step's measured barrier was found. RPBE has no dispersion term, so can put a state that dispersion binds, as it does a large adsorbed molecule, far too high. The methods' agreement is therefore also counted without it. A search with twice the effort and another seed led DFT to a highest saddle or a product over 0.1 eV lower in 8 of 28 repeated cases (by up to 1.19 eV), and to another sort of outcome in 3. On bare oxides alone, it found a lower one in 4 of 7. "}, {"for": ["amorphous SiO₂ with 4.1 F per nm²", "α-cristobalite SiO₂(101) with 4.9 F per nm²"], "about": "A model of a step in thermal atomic layer etching. Materials and reagents are varied systematically, so this pair needn't be a known or workable etch. A star marks what is bound to the surface. Each gas is the one written molecule, though some would condense or form dimers, as those of Al and Ga do strongly. Plane-wave PAW DFT on slabs in the DFT code, with no zero-point terms. A learned potential proposed the structures, r²SCAN+rVV10 converged them, and any other method is a single point on those. This sort missed our check against the temperatures at which chlorosilanes begin to exchange Cl for F on fluoride powders, which tests only an order. Over 14 cases, the path's highest point over the free reagent in r²SCAN+rVV10 put 16 of 22 like pairs (73%) in the measured order, where the mark was 75% and chance gives 50%. No other reagent or sort of surface was tested. Si(CH₃)₄, which doesn't react, lay above SiCl₄ on 5 of the 5 fluorides that have both values, where the mark was 5 of 6. No single step's measured barrier was found. RPBE has no dispersion term, so can put a state that dispersion binds, as it does a large adsorbed molecule, far too high. The methods' agreement is therefore also counted without it. A value “on a cluster” is a hybrid's on the slab, corrected to the named method on a cluster that is cut from it, and so isn't independent of that hybrid's. A search with twice the effort and another seed led DFT to a highest saddle or a product over 0.1 eV lower in 8 of 28 repeated cases (by up to 1.19 eV), and to another sort of outcome in 3. On bare oxides alone, it found a lower one in 4 of 7. "}], "members": [{"member": "GaF₃(01-12) at its fivefold site", "note": "F* + B(CH₃)₃ → CH₃* + BF(CH₃)₂. Its own record lists a doubt.", "r²SCAN+rVV10": -0.82, "HSE06-D3(BJ)": -0.65, "rev-vdW-DF2": -0.59, "RPBE": 0.27, "ωB97M-V": -0.74}, {"member": "HfF₄(100)", "note": "F* + B(CH₃)₃ → CH₃* + BF(CH₃)₂.", "r²SCAN+rVV10": -0.42, "HSE06-D3(BJ)": -0.36, "rev-vdW-DF2": -0.24, "RPBE": 0.56, "ωB97M-V": -0.4}, {"member": "InF₃(01-12)", "note": "F* + B(CH₃)₃ → CH₃* + BF(CH₃)₂. The gas is bound as an adduct, by its B to the surface's F.", "r²SCAN+rVV10": -0.43, "HSE06-D3(BJ)": -0.39, "rev-vdW-DF2": -0.34, "RPBE": 0.42, "ωB97M-V": -0.33}, {"member": "LaF₃(0001)", "note": "F* + B(CH₃)₃ → CH₃* + BF(CH₃)₂. The gas is bound as an adduct, by its B to the surface's F. Its own record lists a doubt.", "r²SCAN+rVV10": -0.73, "HSE06-D3(BJ)": -0.76, "rev-vdW-DF2": -0.55, "RPBE": 0.47, "ωB97M-V": -0.77}, {"member": "LiF(100)", "note": "F* + B(CH₃)₃ → CH₃* + BF(CH₃)₂. Once the gas had left, the ligand moved to another atom. Its own record lists a doubt.", "r²SCAN+rVV10": -0.44, "HSE06-D3(BJ)": -0.56, "rev-vdW-DF2": -0.31, "RPBE": 0.35, "ωB97M-V": -0.41}, {"member": "MgF₂(110)", "note": "F* + B(CH₃)₃ → CH₃* + BF(CH₃)₂. Its own record lists a doubt.", "r²SCAN+rVV10": -0.83, "HSE06-D3(BJ)": -0.8, "rev-vdW-DF2": -0.62, "RPBE": 0.23, "ωB97M-V": -0.8}, {"member": "ZnF₂(110)", "note": "F* + B(CH₃)₃ → CH₃* + BF(CH₃)₂.", "r²SCAN+rVV10": -0.87, "HSE06-D3(BJ)": -0.7, "rev-vdW-DF2": -0.59, "RPBE": 0.44, "ωB97M-V": -0.79}, {"member": "amorphous AlF₃", "note": "F* + B(CH₃)₃ → CH₃* + BF(CH₃)₂. Its own record lists a doubt.", "r²SCAN+rVV10": -0.64, "HSE06-D3(BJ)": -0.58, "rev-vdW-DF2": -0.49, "RPBE": 0.27, "ωB97M-V": -0.62}, {"member": "amorphous AlOF", "note": "F* + B(CH₃)₃ → CH₃* + BF(CH₃)₂. Its starting surface lies 0.2 eV above its lowest form. Its own record lists a doubt.", "r²SCAN+rVV10": -0.5, "HSE06-D3(BJ)": -0.45, "rev-vdW-DF2": -0.3, "RPBE": 0.55, "ωB97M-V": -0.5}, {"member": "amorphous Al₂O₃ with 7.2 F per nm²", "note": "F* + B(CH₃)₃ → CH₃* + BF(CH₃)₂. It's on the prepared surface, which can rebuild to a lower form. Its own record lists a doubt.", "r²SCAN+rVV10": -0.48, "HSE06-D3(BJ)": -0.49, "rev-vdW-DF2": -0.37, "RPBE": 0.29, "ωB97M-V": -0.5}, {"member": "amorphous HfF₄", "note": "F* + B(CH₃)₃ → CH₃* + BF(CH₃)₂. Its own record lists a doubt.", "r²SCAN+rVV10": -0.44, "HSE06-D3(BJ)": -0.45, "rev-vdW-DF2": -0.38, "RPBE": 0.13, "ωB97M-V": -0.42}, {"member": "amorphous HfO₂ with 6.7 F per nm²", "note": "F* + B(CH₃)₃ → CH₃* + BF(CH₃)₂. The gas is bound as an adduct, by its B to the surface's F. The whole face can rebuild to a lower form. Its starting surface lies 0.2 eV above its lowest form. Its own record lists a doubt.", "r²SCAN+rVV10": -0.7, "HSE06-D3(BJ)": -0.69, "rev-vdW-DF2": -0.46, "RPBE": 0.6, "ωB97M-V": -0.68}, {"member": "amorphous SiO₂ with 4.1 F per nm²", "note": "F* + B(CH₃)₃ → CH₃* + BF(CH₃)₂. It's on the prepared surface, which can rebuild to a lower form. Its own record lists a doubt.", "r²SCAN+rVV10": -0.47, "CCSD(T) on a cluster": -0.49, "HSE06-D3(BJ)": -0.49, "rev-vdW-DF2": -0.39, "RPBE": 0.45, "ωB97M-V": -0.5}, {"member": "fluorinated monoclinic HfO₂(-111), with 18.3 F per nm²", "note": "F* + B(CH₃)₃ → CH₃* + BF(CH₃)₂. It's on the prepared surface, which can rebuild to a lower form. Its own record lists a doubt.", "r²SCAN+rVV10": -0.4, "HSE06-D3(BJ)": -0.45, "rev-vdW-DF2": -0.31, "RPBE": 0.29, "ωB97M-V": -0.43}, {"member": "fluorinated monoclinic ZrO₂(-111), with 18.0 F per nm²", "note": "F* + B(CH₃)₃ → CH₃* + BF(CH₃)₂. It's on the prepared surface, which can rebuild to a lower form. Its own record lists a doubt.", "r²SCAN+rVV10": -0.4, "HSE06-D3(BJ)": -0.46, "rev-vdW-DF2": -0.32, "RPBE": 0.28, "ωB97M-V": -0.43}, {"member": "fluorinated wurtzite ZnO(10-10), with 11.9 F per nm²", "note": "F* + B(CH₃)₃ → CH₃* + BF(CH₃)₂. It's on the prepared surface, which can rebuild to a lower form. Its own record lists a doubt.", "r²SCAN+rVV10": -0.51, "HSE06-D3(BJ)": -0.41, "rev-vdW-DF2": -0.33, "RPBE": 0.48, "ωB97M-V": -0.48}, {"member": "fluorinated α-Al₂O₃(0001), with 10.2 F per nm²", "note": "F* + B(CH₃)₃ → CH₃* + BF(CH₃)₂. It's on the prepared surface, which can rebuild to a lower form. Its own record lists a doubt.", "r²SCAN+rVV10": -0.4, "HSE06-D3(BJ)": -0.34, "rev-vdW-DF2": -0.24, "RPBE": 0.5, "ωB97M-V": -0.41}, {"member": "fluorinated α-Al₂O₃(0001), with 15.3 F per nm²", "note": "F* + B(CH₃)₃ → CH₃* + BF(CH₃)₂. Its own record lists a doubt.", "r²SCAN+rVV10": -0.31, "HSE06-D3(BJ)": -0.36, "rev-vdW-DF2": -0.27, "RPBE": 0.22, "ωB97M-V": -0.33}, {"member": "fluorinated β-Ga₂O₃(010), with 11.6 F per nm²", "note": "F* + B(CH₃)₃ → CH₃* + BF(CH₃)₂. The gas is bound as an adduct, by its B to the surface's F. It's on the prepared surface, which can rebuild to a lower form.", "r²SCAN+rVV10": -0.62, "HSE06-D3(BJ)": -0.49, "rev-vdW-DF2": -0.4, "RPBE": 0.63, "ωB97M-V": -0.56}, {"member": "α-AlF₃(01-12) at its fivefold site", "note": "F* + B(CH₃)₃ → CH₃* + BF(CH₃)₂.", "r²SCAN+rVV10": -0.74, "HSE06-D3(BJ)": -0.63, "rev-vdW-DF2": -0.55, "RPBE": 0.25, "ωB97M-V": -0.71}, {"member": "α-AlF₃(01-12) at its sixfold site", "note": "F* + B(CH₃)₃ → CH₃* + BF(CH₃)₂. Its own record lists a doubt.", "r²SCAN+rVV10": -0.74, "HSE06-D3(BJ)": -0.63, "rev-vdW-DF2": -0.55, "RPBE": 0.25, "ωB97M-V": -0.71}, {"member": "α-AlF₃(01-12) with one added AlF₃ unit", "note": "F* + B(CH₃)₃ → CH₃* + BF(CH₃)₂. Its own record lists a doubt.", "r²SCAN+rVV10": -0.73, "HSE06-D3(BJ)": -0.62, "rev-vdW-DF2": -0.54, "RPBE": 0.27, "ωB97M-V": -0.7}, {"member": "α-AlF₃(11-20)", "note": "F* + B(CH₃)₃ → CH₃* + BF(CH₃)₂. The gas is bound as an adduct, by its B to the surface's F.", "r²SCAN+rVV10": -0.75, "HSE06-D3(BJ)": -0.59, "rev-vdW-DF2": -0.51, "RPBE": 0.51, "ωB97M-V": -0.69}, {"member": "α-cristobalite SiO₂(101) with 4.9 F per nm²", "note": "F* + B(CH₃)₃ → CH₃* + BF(CH₃)₂.", "r²SCAN+rVV10": -0.32, "CCSD(T) on a cluster": -0.32, "HSE06-D3(BJ)": -0.32, "rev-vdW-DF2": -0.26, "RPBE": 0.24, "ωB97M-V": -0.33}, {"member": "β-ZrF₄(-111)", "note": "F* + B(CH₃)₃ → CH₃* + BF(CH₃)₂.", "r²SCAN+rVV10": -0.35, "HSE06-D3(BJ)": -0.35, "rev-vdW-DF2": -0.26, "RPBE": 0.27, "ωB97M-V": -0.36}, {"member": "β-ZrF₄(100)", "note": "F* + B(CH₃)₃ → CH₃* + BF(CH₃)₂. Its own record lists a doubt.", "r²SCAN+rVV10": -0.34, "HSE06-D3(BJ)": -0.31, "rev-vdW-DF2": -0.22, "RPBE": 0.31, "ωB97M-V": -0.34}, {"member": "β-ZrF₄(100) with one added ZrF₄ unit", "note": "F* + B(CH₃)₃ → CH₃* + BF(CH₃)₂. Its starting surface lies 0.1 eV above its lowest form. Its own record lists a doubt.", "r²SCAN+rVV10": -0.34, "HSE06-D3(BJ)": -0.31, "rev-vdW-DF2": -0.2, "RPBE": 0.31, "ωB97M-V": -0.31}], "agreement": {"margin": 0.03, "all methods but RPBE and CCSD(T) on a cluster": {"on_each_member's_sign": {"agree": 27, "disagree": 0}, "on_each_pair's_order": {"agree": 246, "disagree": 22, "too_close_to_tell": 83}}, "all methods": {"on_each_member's_sign": {"agree": 0, "disagree": 27}, "on_each_pair's_order": {"agree": 93, "disagree": 159, "too_close_to_tell": 99}}, "HSE06-D3(BJ) against r²SCAN+rVV10": {"on_each_member's_sign": {"agree": 27, "disagree": 0}, "on_each_pair's_order": {"agree": 264, "disagree": 15, "too_close_to_tell": 72}, "mean_difference": 0.04, "mean_absolute_difference_as_percent_of_the_mean_size": 12.1, "mean_absolute_difference_in_changes_between_members_as_percent_of_their_mean_size": 41.9}, "rev-vdW-DF2 against r²SCAN+rVV10": {"on_each_member's_sign": {"agree": 27, "disagree": 0}, "on_each_pair's_order": {"agree": 274, "disagree": 4, "too_close_to_tell": 73}, "mean_difference": 0.153, "mean_absolute_difference_as_percent_of_the_mean_size": 28.1, "mean_absolute_difference_in_changes_between_members_as_percent_of_their_mean_size": 36.7}, "ωB97M-V against r²SCAN+rVV10": {"on_each_member's_sign": {"agree": 27, "disagree": 0}, "on_each_pair's_order": {"agree": 284, "disagree": 0, "too_close_to_tell": 67}, "mean_difference": 0.0174, "mean_absolute_difference_as_percent_of_the_mean_size": 5.9, "mean_absolute_difference_in_changes_between_members_as_percent_of_their_mean_size": 20.2}, "RPBE against r²SCAN+rVV10": {"on_each_member's_sign": {"agree": 0, "disagree": 27}, "on_each_pair's_order": {"agree": 107, "disagree": 141, "too_close_to_tell": 103}, "mean_difference": 0.91, "mean_absolute_difference_as_percent_of_the_mean_size": 166.8, "mean_absolute_difference_in_changes_between_members_as_percent_of_their_mean_size": 134.7}, "CCSD(T) on a cluster against r²SCAN+rVV10": {"on_each_member's_sign": {"agree": 2, "disagree": 0}, "on_each_pair's_order": {"agree": 1, "disagree": 0}, "mean_difference": -0.01, "mean_absolute_difference_as_percent_of_the_mean_size": 2.5, "mean_absolute_difference_in_changes_between_members_as_percent_of_their_mean_size": 13.3}}}, {"quantity": "the reaction energy, in eV", "methods_and_checks": [{"for": ["GaF₃(01-12) at its fivefold site", "HfF₄(100)", "InF₃(01-12)", "LaF₃(0001)", "LiF(100)", "MgF₂(110)", "ZnF₂(110)", "amorphous AlF₃", "amorphous AlOF", "amorphous Al₂O₃ with 7.2 F per nm²", "amorphous HfF₄", "amorphous HfO₂ with 6.7 F per nm²", "fluorinated monoclinic HfO₂(-111), with 18.3 F per nm²", "fluorinated monoclinic ZrO₂(-111), with 18.0 F per nm²", "fluorinated wurtzite ZnO(10-10), with 11.9 F per nm²", "fluorinated α-Al₂O₃(0001), with 10.2 F per nm²", "fluorinated α-Al₂O₃(0001), with 15.3 F per nm²", "fluorinated β-Ga₂O₃(010), with 11.6 F per nm²", "α-AlF₃(01-12) at its fivefold site", "α-AlF₃(01-12) at its sixfold site", "α-AlF₃(01-12) with one added AlF₃ unit", "α-AlF₃(11-20)", "β-ZrF₄(-111)", "β-ZrF₄(100)", "β-ZrF₄(100) with one added ZrF₄ unit"], "about": "A model of a step in thermal atomic layer etching. Materials and reagents are varied systematically, so this pair needn't be a known or workable etch. A star marks what is bound to the surface. Each gas is the one written molecule, though some would condense or form dimers, as those of Al and Ga do strongly. Plane-wave PAW DFT on slabs in the DFT code, with no zero-point terms. A learned potential proposed the structures, r²SCAN+rVV10 converged them, and any other method is a single point on those. This sort missed our check against the temperatures at which chlorosilanes begin to exchange Cl for F on fluoride powders, which tests only an order. Over 14 cases, the path's highest point over the free reagent in r²SCAN+rVV10 put 16 of 22 like pairs (73%) in the measured order, where the mark was 75% and chance gives 50%. No other reagent or sort of surface was tested. Si(CH₃)₄, which doesn't react, lay above SiCl₄ on 5 of the 5 fluorides that have both values, where the mark was 5 of 6. No single step's measured barrier was found. RPBE has no dispersion term, so can put a state that dispersion binds, as it does a large adsorbed molecule, far too high. The methods' agreement is therefore also counted without it. A search with twice the effort and another seed led DFT to a highest saddle or a product over 0.1 eV lower in 8 of 28 repeated cases (by up to 1.19 eV), and to another sort of outcome in 3. On bare oxides alone, it found a lower one in 4 of 7. "}, {"for": ["amorphous SiO₂ with 4.1 F per nm²", "α-cristobalite SiO₂(101) with 4.9 F per nm²"], "about": "A model of a step in thermal atomic layer etching. Materials and reagents are varied systematically, so this pair needn't be a known or workable etch. A star marks what is bound to the surface. Each gas is the one written molecule, though some would condense or form dimers, as those of Al and Ga do strongly. Plane-wave PAW DFT on slabs in the DFT code, with no zero-point terms. A learned potential proposed the structures, r²SCAN+rVV10 converged them, and any other method is a single point on those. This sort missed our check against the temperatures at which chlorosilanes begin to exchange Cl for F on fluoride powders, which tests only an order. Over 14 cases, the path's highest point over the free reagent in r²SCAN+rVV10 put 16 of 22 like pairs (73%) in the measured order, where the mark was 75% and chance gives 50%. No other reagent or sort of surface was tested. Si(CH₃)₄, which doesn't react, lay above SiCl₄ on 5 of the 5 fluorides that have both values, where the mark was 5 of 6. No single step's measured barrier was found. RPBE has no dispersion term, so can put a state that dispersion binds, as it does a large adsorbed molecule, far too high. The methods' agreement is therefore also counted without it. A value “on a cluster” is a hybrid's on the slab, corrected to the named method on a cluster that is cut from it, and so isn't independent of that hybrid's. A search with twice the effort and another seed led DFT to a highest saddle or a product over 0.1 eV lower in 8 of 28 repeated cases (by up to 1.19 eV), and to another sort of outcome in 3. On bare oxides alone, it found a lower one in 4 of 7. "}], "members": [{"member": "GaF₃(01-12) at its fivefold site", "note": "F* + B(CH₃)₃ → CH₃* + BF(CH₃)₂. Its own record lists a doubt.", "r²SCAN+rVV10": -0.03, "HSE06-D3(BJ)": -0.04, "rev-vdW-DF2": -0.17, "RPBE": 0.02, "ωB97M-V": -0.08}, {"member": "HfF₄(100)", "note": "F* + B(CH₃)₃ → CH₃* + BF(CH₃)₂.", "r²SCAN+rVV10": 0.7, "HSE06-D3(BJ)": 0.64, "rev-vdW-DF2": 0.73, "RPBE": 0.81, "ωB97M-V": 0.65}, {"member": "InF₃(01-12)", "note": "F* + B(CH₃)₃ → CH₃* + BF(CH₃)₂.", "r²SCAN+rVV10": 0.05, "HSE06-D3(BJ)": -0.08, "rev-vdW-DF2": -0.23, "RPBE": -0.17, "ωB97M-V": 0.0}, {"member": "LaF₃(0001)", "note": "F* + B(CH₃)₃ → CH₃* + BF(CH₃)₂. Its own record lists a doubt.", "r²SCAN+rVV10": 1.41, "HSE06-D3(BJ)": 1.35, "rev-vdW-DF2": 1.39, "RPBE": 1.52, "ωB97M-V": 1.39}, {"member": "LiF(100)", "note": "F* + B(CH₃)₃ → CH₃* + BF(CH₃)₂. Once the gas had left, the ligand moved to another atom. Its own record lists a doubt.", "r²SCAN+rVV10": 2.01, "HSE06-D3(BJ)": 1.91, "rev-vdW-DF2": 2.0, "RPBE": 2.03, "ωB97M-V": 1.96}, {"member": "MgF₂(110)", "note": "F* + B(CH₃)₃ → CH₃* + BF(CH₃)₂. The surface after is in the lowest form that was found with the ligand on that atom, and not the path's own. In the search for that form, DFT met a form 0.51 eV lower in which a ligand was no longer bonded to the reacting atom. Its own record lists a doubt. ", "r²SCAN+rVV10": 1.93, "rev-vdW-DF2": 1.89, "RPBE": 2.0, "HSE06-D3(BJ)": 1.86, "ωB97M-V": 1.89}, {"member": "ZnF₂(110)", "note": "F* + B(CH₃)₃ → CH₃* + BF(CH₃)₂. The surface after is in the lowest form that was found with the ligand on that atom, and not the path's own. In that form the metal atom has moved by 1.6 Å, and the value includes that.", "r²SCAN+rVV10": 0.55, "rev-vdW-DF2": 0.16, "RPBE": -0.16, "HSE06-D3(BJ)": 0.37, "ωB97M-V": 0.5}, {"member": "amorphous AlF₃", "note": "F* + B(CH₃)₃ → CH₃* + BF(CH₃)₂. Its own record lists a doubt.", "r²SCAN+rVV10": 0.31, "HSE06-D3(BJ)": 0.25, "rev-vdW-DF2": 0.24, "RPBE": 0.24, "ωB97M-V": 0.25}, {"member": "amorphous AlOF", "note": "F* + B(CH₃)₃ → CH₃* + BF(CH₃)₂. The surfaces before and after are each in the lowest form that was found with the ligand on that atom, and not the path's own. Any moves count from a rebuilt surface, 0.21 eV below the prepared one in r²SCAN+rVV10, in which the Al atom has 4 F and 2 O as neighbours. An O and an F have also traded sites about 5 Å from that atom, which gives 0.05 eV of that gain. Its own record lists a doubt.", "r²SCAN+rVV10": 0.49, "rev-vdW-DF2": 0.43, "RPBE": 0.56, "HSE06-D3(BJ)": 0.4, "ωB97M-V": 0.42}, {"member": "amorphous Al₂O₃ with 7.2 F per nm²", "note": "F* + B(CH₃)₃ → CH₃* + BF(CH₃)₂. It's on the prepared surface, which can rebuild to a lower form. The surface after is in the lowest form that was found with the ligand on that atom, and not the path's own. In that form the metal atom has moved by 2.9 Å, and the value includes that. Its own record lists a doubt.", "r²SCAN+rVV10": 0.18, "rev-vdW-DF2": -0.02, "RPBE": -0.2, "HSE06-D3(BJ)": 0.16, "ωB97M-V": 0.02}, {"member": "amorphous HfF₄", "note": "F* + B(CH₃)₃ → CH₃* + BF(CH₃)₂. Its own record lists a doubt.", "r²SCAN+rVV10": 0.76, "HSE06-D3(BJ)": 0.7, "rev-vdW-DF2": 0.76, "RPBE": 0.85, "ωB97M-V": 0.7}, {"member": "amorphous HfO₂ with 6.7 F per nm²", "note": "F* + B(CH₃)₃ → CH₃* + BF(CH₃)₂. The whole face can rebuild to a lower form. The surfaces before and after are each in the lowest form that was found with the ligand on that atom, and not the path's own. Any moves count from a rebuilt surface, 0.21 eV below the prepared one in r²SCAN+rVV10, in which the Hf atom has 5 F and 1 O as neighbours. An O and an F beside that atom have traded sites. Its own record lists a doubt.", "r²SCAN+rVV10": 0.74, "rev-vdW-DF2": 0.75, "RPBE": 0.79, "HSE06-D3(BJ)": 0.69, "ωB97M-V": 0.69}, {"member": "amorphous SiO₂ with 4.1 F per nm²", "note": "F* + B(CH₃)₃ → CH₃* + BF(CH₃)₂. It's on the prepared surface, which can rebuild to a lower form. Its own record lists a doubt.", "r²SCAN+rVV10": -0.17, "CCSD(T) on a cluster": -0.14, "HSE06-D3(BJ)": -0.23, "rev-vdW-DF2": -0.24, "RPBE": -0.23, "ωB97M-V": -0.21}, {"member": "fluorinated monoclinic HfO₂(-111), with 18.3 F per nm²", "note": "F* + B(CH₃)₃ → CH₃* + BF(CH₃)₂. It's on the prepared surface, which can rebuild to a lower form. Its own record lists a doubt.", "r²SCAN+rVV10": 0.76, "HSE06-D3(BJ)": 0.66, "rev-vdW-DF2": 0.75, "RPBE": 0.88, "ωB97M-V": 0.69}, {"member": "fluorinated monoclinic ZrO₂(-111), with 18.0 F per nm²", "note": "F* + B(CH₃)₃ → CH₃* + BF(CH₃)₂. It's on the prepared surface, which can rebuild to a lower form. Its own record lists a doubt.", "r²SCAN+rVV10": 0.72, "HSE06-D3(BJ)": 0.63, "rev-vdW-DF2": 0.73, "RPBE": 0.86, "ωB97M-V": 0.68}, {"member": "fluorinated wurtzite ZnO(10-10), with 11.9 F per nm²", "note": "F* + B(CH₃)₃ → CH₃* + BF(CH₃)₂. It's on the prepared surface, which can rebuild to a lower form. The surface after is in the lowest form that was found with the ligand on that atom, and not the path's own. In that form the metal atom has moved by 4.5 Å, and the value includes that. In that form, 1 of the surface's own O has changed site. That state's energy includes this, on which the methods can differ much. Its own record lists a doubt.", "r²SCAN+rVV10": -0.36, "rev-vdW-DF2": -0.44, "RPBE": -0.45, "HSE06-D3(BJ)": -0.31}, {"member": "fluorinated α-Al₂O₃(0001), with 10.2 F per nm²", "note": "F* + B(CH₃)₃ → CH₃* + BF(CH₃)₂. It's on the prepared surface, which can rebuild to a lower form. Its own record lists a doubt.", "r²SCAN+rVV10": 0.1, "HSE06-D3(BJ)": 0.02, "rev-vdW-DF2": 0.04, "RPBE": 0.09, "ωB97M-V": 0.04}, {"member": "fluorinated α-Al₂O₃(0001), with 15.3 F per nm²", "note": "F* + B(CH₃)₃ → CH₃* + BF(CH₃)₂. The surface after is in the lowest form that was found with the ligand on that atom, and not the path's own. Its own record lists a doubt.", "r²SCAN+rVV10": 1.37, "rev-vdW-DF2": 1.29, "RPBE": 1.46, "HSE06-D3(BJ)": 1.25, "ωB97M-V": 1.3}, {"member": "fluorinated β-Ga₂O₃(010), with 11.6 F per nm²", "note": "F* + B(CH₃)₃ → CH₃* + BF(CH₃)₂. It's on the prepared surface, which can rebuild to a lower form. The surface after is in the lowest form that was found with the ligand on that atom, and not the path's own. In that form, 3 of the surface's own F have gone to new sites, and that state's energy includes this, on which the methods can differ much.", "r²SCAN+rVV10": -0.59, "rev-vdW-DF2": -0.81, "RPBE": -1.0, "HSE06-D3(BJ)": -0.86, "ωB97M-V": -0.6}, {"member": "α-AlF₃(01-12) at its fivefold site", "note": "F* + B(CH₃)₃ → CH₃* + BF(CH₃)₂.", "r²SCAN+rVV10": 1.25, "HSE06-D3(BJ)": 1.21, "rev-vdW-DF2": 1.16, "RPBE": 1.26, "ωB97M-V": 1.19}, {"member": "α-AlF₃(01-12) at its sixfold site", "note": "F* + B(CH₃)₃ → CH₃* + BF(CH₃)₂. Its own record lists a doubt.", "r²SCAN+rVV10": 0.52, "HSE06-D3(BJ)": 0.45, "rev-vdW-DF2": 0.43, "RPBE": 0.49, "ωB97M-V": 0.46}, {"member": "α-AlF₃(01-12) with one added AlF₃ unit", "note": "F* + B(CH₃)₃ → CH₃* + BF(CH₃)₂. The surface after is in the lowest form that was found with the ligand on that atom, and not the path's own. Its own record lists a doubt.", "r²SCAN+rVV10": 0.22, "rev-vdW-DF2": 0.15, "RPBE": 0.14, "HSE06-D3(BJ)": 0.16, "ωB97M-V": 0.17}, {"member": "α-AlF₃(11-20)", "note": "F* + B(CH₃)₃ → CH₃* + BF(CH₃)₂.", "r²SCAN+rVV10": 0.23, "HSE06-D3(BJ)": 0.17, "rev-vdW-DF2": 0.18, "RPBE": 0.27, "ωB97M-V": 0.17}, {"member": "α-cristobalite SiO₂(101) with 4.9 F per nm²", "note": "F* + B(CH₃)₃ → CH₃* + BF(CH₃)₂.", "r²SCAN+rVV10": -0.22, "CCSD(T) on a cluster": -0.19, "HSE06-D3(BJ)": -0.28, "rev-vdW-DF2": -0.29, "RPBE": -0.22, "ωB97M-V": -0.26}, {"member": "β-ZrF₄(-111)", "note": "F* + B(CH₃)₃ → CH₃* + BF(CH₃)₂.", "r²SCAN+rVV10": 0.86, "HSE06-D3(BJ)": 0.83, "rev-vdW-DF2": 0.89, "RPBE": 0.96, "ωB97M-V": 0.84}, {"member": "β-ZrF₄(100)", "note": "F* + B(CH₃)₃ → CH₃* + BF(CH₃)₂. Its own record lists a doubt.", "r²SCAN+rVV10": 0.77, "HSE06-D3(BJ)": 0.71, "rev-vdW-DF2": 0.82, "RPBE": 0.93, "ωB97M-V": 0.75}, {"member": "β-ZrF₄(100) with one added ZrF₄ unit", "note": "F* + B(CH₃)₃ → CH₃* + BF(CH₃)₂. The surfaces before and after are each in the lowest form that was found with the ligand on that atom, and not the path's own. Any moves count from a rebuilt surface, 0.06 eV below the prepared one in r²SCAN+rVV10, in which the Zr atom has 6 F as neighbours. r²SCAN+rVV10 chose those forms, and in rev-vdW-DF2, RPBE and HSE06-D3(BJ) the path's own starting surface is lower. Its own record lists a doubt.", "r²SCAN+rVV10": 0.83, "rev-vdW-DF2": 0.66, "RPBE": 0.16, "HSE06-D3(BJ)": 0.6, "ωB97M-V": 0.85}], "agreement": {"margin": 0.03, "all methods but RPBE and CCSD(T) on a cluster": {"on_each_member's_sign": {"agree": 23, "disagree": 1, "too_close_to_tell": 3}, "on_each_pair's_order": {"agree": 317, "disagree": 11, "too_close_to_tell": 23}}, "all methods": {"on_each_member's_sign": {"agree": 22, "disagree": 3, "too_close_to_tell": 2}, "on_each_pair's_order": {"agree": 302, "disagree": 22, "too_close_to_tell": 27}}, "HSE06-D3(BJ) against r²SCAN+rVV10": {"on_each_member's_sign": {"agree": 24, "disagree": 1, "too_close_to_tell": 2}, "on_each_pair's_order": {"agree": 326, "disagree": 6, "too_close_to_tell": 19}, "mean_difference": -0.0804, "mean_absolute_difference_as_percent_of_the_mean_size": 12.5, "mean_absolute_difference_in_changes_between_members_as_percent_of_their_mean_size": 8.9}, "rev-vdW-DF2 against r²SCAN+rVV10": {"on_each_member's_sign": {"agree": 24, "disagree": 1, "too_close_to_tell": 2}, "on_each_pair's_order": {"agree": 321, "disagree": 10, "too_close_to_tell": 20}, "mean_difference": -0.0793, "mean_absolute_difference_as_percent_of_the_mean_size": 13.2, "mean_absolute_difference_in_changes_between_members_as_percent_of_their_mean_size": 14.5}, "ωB97M-V against r²SCAN+rVV10": {"on_each_member's_sign": {"agree": 23, "disagree": 0, "too_close_to_tell": 3}, "on_each_pair's_order": {"agree": 309, "disagree": 0, "too_close_to_tell": 16}, "mean_difference": -0.0496, "mean_absolute_difference_as_percent_of_the_mean_size": 7.5, "mean_absolute_difference_in_changes_between_members_as_percent_of_their_mean_size": 4.2}, "RPBE against r²SCAN+rVV10": {"on_each_member's_sign": {"agree": 23, "disagree": 3, "too_close_to_tell": 1}, "on_each_pair's_order": {"agree": 308, "disagree": 19, "too_close_to_tell": 24}, "mean_difference": -0.0556, "mean_absolute_difference_as_percent_of_the_mean_size": 21.8, "mean_absolute_difference_in_changes_between_members_as_percent_of_their_mean_size": 31.1}, "CCSD(T) on a cluster against r²SCAN+rVV10": {"on_each_member's_sign": {"agree": 2, "disagree": 0}, "on_each_pair's_order": {"agree": 1, "disagree": 0}, "mean_difference": 0.03, "mean_absolute_difference_as_percent_of_the_mean_size": 15.4, "mean_absolute_difference_in_changes_between_members_as_percent_of_their_mean_size": 0.0}}}]}